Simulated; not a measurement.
{"material": "amorphous SiO₂/largely crystalline HfO₂ with an oxide layer of 50% Be and 50% Ti", "family": "dipole layers between amorphous silica and largely crystalline hafnia", "design": {"dopant": "Ti", "codopant": "Be", "share": 50}, "added_cations_1e14_per_cm2": {"Be": 3.63, "Ti": 3.63}, "method": "Learned potentials made this structure. NEP89 quenched the two films, and PET-MAD relaxed them, and then, with every mass set to 25 u, melted the middle of the stack at 5000 K, held it at 3200 K for 4.5 ps, cooled it to 1400 K in 9 ps and then to 100 K, and relaxed it. r²SCAN at 500 eV (PAW, Γ point, dipole correction) then relaxed it for up to 12 steps, towards 0.12 eV/Å. Atoms tagged 0 stayed where the potentials put them, and those tagged 2 moved as one body. The undoped stacks' and crystalline oxides' values were calculated beforehand in the DFT code, with the same PAW files. A threshold shift is the vacuum step of a blank, which is the same stack with a layer of HfO₂, less this stack's.", "check_against_measurements": "This method missed its check: for six elements, differences between mean shifts were 0.32 V off, where 0.25 was allowed and predicting no change gives 0.44. That supports a large change's direction, and not its size. The other quantities are unchecked. No measured shift was compared for Be. Measured with Ti alone, in other stacks: about +0.25 V for 1 nm of its oxide (Maeng et al., Applied Physics Letters 96, 082905, 2010).", "limits": "There is no silicon channel, gate metal or fixed charge, and the layer was put at the interface by hand. The potentials have no explicit long-range electrostatics. PET-MAD's energies favour large dipoles more than r²SCAN's do, so it probably exaggerates differences between layers. The slab's free faces can set its gap. The melt's height is fixed by an assumed volume for each oxide, which the added thickness mostly repeats.", "note": "This is one small glass. Its step scatters from glass to glass by 0.6 to 1.2 V, depending on the layer, so only the mean of many is a prediction. A state's shares are as the DFT code divides it among the atoms, and another division would give other shares.", "zero_of_the_shifts": "The blank only adds HfO₂ to HfO₂, which should shift nothing, yet its vacuum step lies 0.26 ± 0.05 V from that of the stack with no layer, for an unknown cause. So the zero of these shifts is unsure by about that much, and those from the blank were mostly more negative than the measured ones.", "threshold_shift_of_all_cells_V": {"mean": 0.081, "standard_error": 0.068, "cells": 128, "mean_from_the_stack_with_no_layer": 0.345}, "r2SCAN": {"vacuum_step_hafnia_less_silica_eV": -0.887, "slab_gap_eV": 2.627, "highest_filled_state_shares": {"Si": 0.04, "O": 0.94, "Hf": 0.0, "Be": 0.02, "Ti": 0.0}, "lowest_empty_state_shares": {"Si": 0.01, "O": 0.18, "Hf": 0.02, "Be": 0.0, "Ti": 0.79}, "threshold_shift_V": 0.491, "largest_force_left_eV_per_angstrom": 0.105, "dopants": {"Be": {"effective_coordination_number": 3.09, "oxygen_bond_angstrom": 1.573, "share_of_its_oxygens_on_Si": 0.46, "share_of_its_oxygens_on_Hf": 0.69}, "Ti": {"effective_coordination_number": 4.22, "oxygen_bond_angstrom": 1.876, "share_of_its_oxygens_on_Si": 0.59, "share_of_its_oxygens_on_Hf": 0.53}}, "Si_O_Si_bridges": 37, "oxygens_on_one_Si": 22, "O_O_bonds": 0}, "structure_from_the_learned_potentials": {"cell_angstrom": [10.5, 10.5, 29.0], "elements": "Si O O Si Si Si Si O O Si Si O Si O O O O O O Si O O Si O O O O Si O Si O Si O O O O O O Si O O O Si O Si O Si Si O Si O Si Si O O Si O O O O O O O Si O Si O O O O O O O O O O Hf O O O O O O Hf Hf O Hf Hf Hf Hf O Hf O O Hf Hf Hf O O O O O O Hf Hf O O O O O O O Hf O O Hf O O O O O Hf O Hf O O O O O O O Hf O Hf O Hf Hf O O O Hf O Hf Hf O Be O Ti O O Be Ti O O Be O O Be O O O Ti Ti O", "tags": "11100111110010101000110110011010100010101011100001110010100110110111010111121121121111111211121121112122112111212211122121112212122112112111221111111111111111111111", "positions_angstrom": [[1.176, 3.617, 12.763], [4.08, 4.529, 10.675], [5.578, 1.922, 15.195], [3.596, 3.694, 6.557], [5.059, 10.08, 8.376], [4.25, 2.831, 15.543], [2.852, 9.299, 15.287], [8.511, 8.587, 10.882], [1.946, 2.412, 12.094], [9.919, 9.376, 10.802], [6.963, 6.134, 8.144], [6.933, 4.547, 8.434], [7.132, 3.198, 12.287], [4.485, 0.013, 5.166], [4.553, 4.294, 14.896], [4.47, 0.942, 7.68], [2.578, 10.459, 11.34], [0.477, 1.61, 7.824], [4.698, 9.013, 7.229], [1.615, 8.083, 7.015], [3.101, 7.907, 11.181], [10.084, 5.673, 9.304], [4.222, 6.594, 6.509], [0.215, 4.213, 11.568], [5.88, 4.122, 12.436], [10.227, 4.294, 7.166], [6.672, 10.283, 8.543], [3.745, 9.36, 11.19], [4.354, 1.457, 12.451], [5.058, 1.201, 6.163], [2.095, 4.767, 13.475], [3.952, 9.093, 5.765], [9.954, 10.48, 9.637], [4.401, 7.62, 5.229], [2.312, 8.982, 5.806], [0.42, 6.954, 6.943], [0.573, 8.287, 10.464], [8.428, 6.353, 7.441], [4.257, 3.334, 9.634], [5.656, 6.439, 7.252], [10.217, 10.114, 12.217], [4.059, 3.789, 8.104], [3.077, 1.504, 11.471], [3.333, 2.044, 9.989], [7.168, 3.214, 9.346], [4.502, 2.638, 5.712], [7.608, 0.792, 7.644], [0.862, 3.185, 7.641], [8.03, 2.126, 8.516], [7.709, 7.182, 11.013], [1.624, 9.975, 14.429], [0.709, 4.825, 10.118], [9.959, 5.845, 7.682], [2.048, 3.235, 6.54], [7.86, 3.284, 10.829], [10.395, 0.1, 8.077], [6.995, 6.902, 9.576], [1.39, 3.783, 9.067], [3.802, 5.15, 5.908], [4.542, 9.638, 9.825], [4.687, 9.355, 12.543], [8.996, 0.065, 7.215], [4.354, 6.175, 13.119], [1.606, 7.344, 11.238], [0.916, 9.347, 7.816], [0.111, 7.032, 14.037], [5.723, 2.621, 9.691], [6.437, 7.426, 12.044], [6.688, 1.162, 6.328], [1.785, 5.925, 10.553], [2.917, 7.122, 7.424], [8.548, 6.044, 11.738], [6.723, 2.2, 19.163], [6.712, 9.35, 14.168], [9.207, 7.523, 20.061], [6.791, 0.348, 23.834], [7.915, 2.344, 14.989], [9.541, 9.652, 16.364], [8.721, 6.125, 22.194], [7.937, 1.405, 16.856], [3.318, 7.874, 14.592], [9.985, 4.084, 21.452], [9.222, 0.905, 14.468], [10.014, 5.277, 16.212], [2.517, 8.498, 18.594], [6.725, 9.288, 17.099], [3.18, 1.281, 18.28], [5.269, 7.045, 19.27], [0.266, 2.469, 20.422], [5.318, 5.925, 22.703], [1.556, 3.885, 19.201], [5.63, 2.416, 20.928], [2.334, 9.411, 16.829], [3.631, 9.516, 22.662], [6.799, 10.464, 18.894], [10.353, 6.056, 20.887], [7.657, 7.703, 21.487], [4.049, 5.24, 19.177], [1.356, 4.298, 16.344], [1.62, 6.682, 18.33], [6.703, 4.926, 23.677], [9.648, 5.702, 14.13], [0.423, 7.626, 21.958], [5.551, 9.967, 22.643], [2.582, 5.06, 17.827], [6.521, 8.578, 19.855], [7.465, 2.791, 21.744], [6.232, 6.22, 20.926], [3.74, 5.962, 16.365], [3.544, 7.665, 20.289], [2.043, 2.588, 21.578], [3.927, 2.365, 19.788], [2.795, 0.66, 21.406], [6.116, 7.995, 22.814], [9.045, 4.998, 18.13], [5.759, 5.497, 16.102], [1.23, 1.398, 16.944], [6.436, 0.38, 21.026], [4.677, 4.212, 21.68], [9.675, 2.225, 18.755], [3.564, 6.656, 23.205], [2.946, 4.168, 20.706], [8.769, 10.271, 19.245], [10.208, 0.246, 17.862], [8.599, 9.382, 22.105], [9.943, 0.916, 21.549], [1.457, 1.136, 19.536], [8.955, 2.512, 23.783], [0.361, 2.908, 13.959], [1.891, 5.751, 21.171], [4.511, 1.402, 22.23], [5.452, 0.452, 13.736], [3.842, 2.995, 17.131], [8.233, 1.04, 22.664], [0.631, 9.269, 18.958], [10.197, 9.396, 20.826], [8.357, 4.167, 22.879], [7.012, 3.948, 16.272], [3.358, 10.186, 19.685], [4.968, 0.386, 17.864], [2.514, 7.784, 21.961], [1.509, 9.715, 21.71], [7.939, 8.609, 15.697], [8.07, 3.07, 17.93], [9.47, 3.36, 16.02], [4.712, 4.927, 11.986], [6.53, 6.109, 17.932], [10.32, 10.094, 14.003], [7.004, 1.704, 13.046], [6.382, 6.978, 14.978], [8.094, 6.192, 17.827], [3.078, 5.952, 14.492], [8.223, 3.783, 13.391], [4.458, 8.242, 17.829], [8.835, 5.139, 12.909], [2.863, 2.256, 14.905], [1.016, 6.672, 15.336], [5.083, 9.557, 16.974], [8.671, 6.861, 16.543], [1.07, 7.224, 12.771], [9.587, 8.306, 14.154], [1.188, 2.618, 15.569], [5.47, 7.77, 13.436], [4.336, 10.024, 15.375]]}, "structure_after_r2SCAN": {"cell_angstrom": [10.5, 10.5, 29.0], "elements": "Si O O Si Si Si Si O O Si Si O Si O O O O O O Si O O Si O O O O Si O Si O Si O O O O O O Si O O O Si O Si O Si Si O Si O Si Si O O Si O O O O O O O Si O Si O O O O O O O O O O Hf O O O O O O Hf Hf O Hf Hf Hf Hf O Hf O O Hf Hf Hf O O O O O O Hf Hf O O O O O O O Hf O O Hf O O O O O Hf O Hf O O O O O O O Hf O Hf O Hf Hf O O O Hf O Hf Hf O Be O Ti O O Be Ti O O Be O O Be O O O Ti Ti O", "tags": "11100111110010101000110110011010100010101011100001110010100110110111010111121121121111111211121121112122112111212211122121112212122112112111221111111111111111111111", "positions_angstrom": [[1.212, 3.722, 12.724], [4.068, 4.554, 10.677], [5.614, 2.047, 15.169], [3.596, 3.694, 6.557], [5.059, 10.08, 8.376], [4.296, 2.976, 15.499], [2.869, 9.409, 15.158], [8.512, 8.649, 10.826], [1.903, 2.452, 12.088], [9.914, 9.445, 10.8], [6.963, 6.134, 8.144], [6.933, 4.547, 8.434], [7.191, 3.3, 12.252], [4.485, 0.013, 5.166], [4.586, 4.434, 14.837], [4.47, 0.942, 7.68], [2.569, 10.526, 11.348], [0.477, 1.61, 7.824], [4.698, 9.013, 7.229], [1.615, 8.083, 7.015], [3.103, 7.974, 11.212], [10.078, 5.691, 9.298], [4.222, 6.594, 6.509], [0.26, 4.324, 11.542], [5.948, 4.241, 12.375], [10.227, 4.294, 7.166], [6.672, 10.283, 8.543], [3.731, 9.43, 11.187], [4.346, 1.581, 12.43], [5.058, 1.201, 6.163], [2.175, 4.847, 13.408], [3.952, 9.093, 5.765], [9.957, 10.543, 9.634], [4.401, 7.62, 5.229], [2.312, 8.982, 5.806], [0.42, 6.954, 6.943], [0.584, 8.378, 10.454], [8.428, 6.353, 7.441], [4.266, 3.359, 9.637], [5.656, 6.439, 7.252], [10.165, 10.2, 12.212], [4.059, 3.789, 8.104], [3.056, 1.572, 11.467], [3.323, 2.082, 9.979], [7.178, 3.222, 9.341], [4.502, 2.638, 5.712], [7.608, 0.792, 7.644], [0.862, 3.185, 7.641], [8.03, 2.126, 8.516], [7.709, 7.252, 10.989], [1.648, 10.078, 14.287], [0.745, 4.881, 10.08], [9.959, 5.845, 7.682], [2.048, 3.235, 6.54], [7.916, 3.338, 10.796], [10.395, 0.1, 8.077], [6.995, 6.91, 9.569], [1.39, 3.783, 9.067], [3.802, 5.15, 5.908], [4.521, 9.665, 9.817], [4.712, 9.48, 12.502], [8.996, 0.065, 7.215], [4.397, 6.266, 13.046], [1.611, 7.402, 11.188], [0.916, 9.347, 7.816], [0.118, 7.15, 13.993], [5.732, 2.647, 9.723], [6.438, 7.547, 11.996], [6.688, 1.162, 6.328], [1.816, 6.017, 10.436], [2.917, 7.122, 7.424], [8.55, 6.14, 11.748], [6.698, 2.425, 19.078], [6.736, 9.489, 14.094], [9.18, 7.765, 19.964], [6.765, 0.594, 23.742], [7.966, 2.498, 14.955], [9.522, 9.806, 16.205], [8.695, 6.37, 22.102], [8.076, 1.546, 16.872], [3.378, 8.004, 14.45], [9.959, 4.33, 21.36], [9.324, 1.133, 14.441], [10.05, 5.479, 16.233], [2.443, 8.722, 18.479], [6.703, 9.492, 17.0], [3.145, 1.512, 18.232], [5.223, 7.282, 19.188], [0.247, 2.704, 20.355], [5.293, 6.17, 22.611], [1.568, 4.111, 19.1], [5.598, 2.666, 20.851], [2.29, 9.476, 16.665], [3.606, 9.762, 22.57], [6.752, 10.693, 18.803], [10.318, 6.298, 20.797], [7.632, 7.948, 21.396], [4.036, 5.471, 19.095], [1.375, 4.458, 16.278], [1.568, 6.878, 18.211], [6.678, 5.172, 23.585], [9.643, 5.838, 14.153], [0.398, 7.871, 21.866], [5.525, 10.213, 22.551], [2.586, 5.273, 17.746], [6.481, 8.819, 19.766], [7.439, 3.037, 21.652], [6.201, 6.469, 20.835], [3.761, 6.138, 16.27], [3.487, 7.895, 20.179], [2.017, 2.834, 21.486], [3.916, 2.599, 19.712], [2.77, 0.905, 21.314], [6.091, 8.241, 22.722], [9.026, 5.212, 18.154], [5.773, 5.651, 16.058], [1.204, 1.539, 16.885], [6.411, 0.626, 20.934], [4.651, 4.457, 21.588], [9.683, 2.466, 18.681], [3.539, 6.902, 23.114], [2.914, 4.412, 20.634], [8.722, 10.49, 19.167], [10.037, 0.496, 17.697], [8.574, 9.628, 22.013], [9.918, 1.162, 21.457], [1.484, 1.403, 19.508], [8.93, 2.758, 23.691], [0.38, 3.108, 13.96], [1.866, 5.996, 21.079], [4.486, 1.648, 22.138], [5.478, 0.592, 13.685], [3.841, 3.202, 17.065], [8.207, 1.286, 22.572], [0.59, 9.564, 18.828], [10.178, 9.65, 20.721], [8.332, 4.413, 22.787], [6.966, 4.069, 16.261], [3.323, 10.4, 19.58], [4.93, 0.595, 17.768], [2.489, 8.029, 21.869], [1.484, 9.96, 21.618], [7.897, 8.731, 15.624], [8.065, 3.3, 17.897], [9.424, 3.609, 16.003], [4.743, 5.002, 11.956], [6.508, 6.315, 17.874], [10.322, 10.215, 14.0], [7.042, 1.824, 13.026], [6.395, 7.112, 14.908], [8.07, 6.388, 17.791], [3.116, 6.07, 14.409], [8.26, 3.903, 13.367], [4.422, 8.455, 17.735], [8.826, 5.282, 12.946], [2.915, 2.368, 14.866], [1.062, 6.829, 15.27], [5.051, 9.752, 16.897], [8.66, 7.026, 16.51], [1.057, 7.23, 12.705], [9.598, 8.418, 14.096], [1.255, 2.774, 15.518], [5.457, 7.887, 13.381], [4.331, 10.168, 15.29]]}, "run_times": ["melt and quench of 2 cells with the learned potential PET-MAD, 64 runs (164 atoms): 2,217 to 6,527 s each on 4 vCPUs (AMD EPYC, Intel Xeon).", "r²SCAN relaxation, 128 runs (164 atoms): 104 to 839 s each on 16 vCPUs (AMD EPYC, Intel Xeon).", "HSE06 single point, 4 runs (164 atoms): 380 to 562 s each on 16 vCPUs (AMD EPYC)."]}